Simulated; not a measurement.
{"formula": "KBH4", "space_group": "P4_2/nmc", "property": "infrared spectrum", "method": {"name": "r²SCAN, from the harmonic vibrations at Γ and the Born charges", "program": "dft", "known_error": "In our tests of r²SCAN on 200 measured infrared and Raman lines of 41 crystals, half of the frequencies were within 1.6% and nine in ten within 7%, soft ones worst, but no intensity was compared with a measurement."}, "notes": ["By symmetry, the optical modes are 2A1g + 4B1g + B2g + 5Eg, seen in Raman spectra alone; 3A2u + 4Eu, seen in infrared spectra alone; and A1u + A2g + B1u + 2B2u, seen in neither.", "Only a few kinds of bond are examined in naming a mode's motion, so it may also stretch others.", "The lines are at their harmonic, transverse frequencies. Stability away from Γ wasn't calculated. Intensities are areas, averaged over directions and for a mole of the formula as it's written. A relative one has the largest as 100, and is null where symmetry forbids the line. Brackets give the direction of the field that is absorbed. Only the main shares of the kinetic energy are given.", "The remaining notes are on the crystal's structure and ground state.", "The gap in r²SCAN is typically 20 to 30% too narrow, by our tests."], "structure": {"origin_choice": 2, "cell": {"a": 4.676, "c": 6.555}, "sites": [["K", "2a", 0.75, 0.25, 0.75], ["B", "2b", 0.75, 0.25, 0.25], ["H", "8g", 0.25, 0.5362, 0.6423]], "relaxed_in": "r²SCAN", "starting_structure": "a measured one, of the deuterated compound, from the Crystallography Open Database"}, "values": {"infrared_active_lines": 7, "strongest_line_cm-1": 2361, "its_intensity_km_per_mol": 1035, "total_intensity_km_per_mol": 2036, "highest_polar_longitudinal_frequency_cm-1": 2410, "lines": [{"frequency_cm-1": 76, "symmetry": "Eg", "relative_intensity": null, "raman_active": true, "kinetic_energy": "K 84%"}, {"frequency_cm-1": 120, "symmetry": "B1g", "relative_intensity": null, "raman_active": true, "kinetic_energy": "K 93%"}, {"frequency_cm-1": 187, "symmetry": "Eu (⊥ c)", "relative_intensity": 21, "raman_active": false, "kinetic_energy": "B 54%, K 27%, H 18%", "motion": "shifts BH₄ groups"}, {"frequency_cm-1": 192, "symmetry": "Eg", "relative_intensity": null, "raman_active": true, "kinetic_energy": "B 62%, H 23%", "motion": "shifts BH₄ groups"}, {"frequency_cm-1": 202, "symmetry": "A2u (∥ c)", "relative_intensity": 10, "raman_active": false, "kinetic_energy": "B 55%, K 27%, H 18%", "motion": "shifts BH₄ groups"}, {"frequency_cm-1": 219, "symmetry": "B1g", "relative_intensity": null, "raman_active": true, "kinetic_energy": "B 70%, H 23%", "motion": "shifts BH₄ groups"}, {"frequency_cm-1": 330, "symmetry": "B1u", "relative_intensity": null, "raman_active": false, "kinetic_energy": "H 100%", "motion": "turns BH₄ groups"}, {"frequency_cm-1": 340, "symmetry": "Eu (⊥ c)", "relative_intensity": 0, "raman_active": false, "kinetic_energy": "H 100%", "motion": "turns BH₄ groups"}, {"frequency_cm-1": 367, "symmetry": "Eg", "relative_intensity": null, "raman_active": true, "kinetic_energy": "H 98%", "motion": "turns BH₄ groups"}, {"frequency_cm-1": 378, "symmetry": "A2g", "relative_intensity": null, "raman_active": false, "kinetic_energy": "H 100%", "motion": "turns BH₄ groups"}, {"frequency_cm-1": 1128, "symmetry": "Eu (⊥ c)", "relative_intensity": 13, "raman_active": false, "kinetic_energy": "H 84%, B 16%", "motion": "bends BH₄ groups"}, {"frequency_cm-1": 1133, "symmetry": "Eg", "relative_intensity": null, "raman_active": true, "kinetic_energy": "H 84%, B 16%", "motion": "bends BH₄ groups"}, {"frequency_cm-1": 1135, "symmetry": "A2u (∥ c)", "relative_intensity": 6, "raman_active": false, "kinetic_energy": "H 84%, B 16%", "motion": "bends BH₄ groups"}, {"frequency_cm-1": 1139, "symmetry": "B1g", "relative_intensity": null, "raman_active": true, "kinetic_energy": "H 85%", "motion": "bends BH₄ groups"}, {"frequency_cm-1": 1260, "symmetry": "A1u", "relative_intensity": null, "raman_active": false, "kinetic_energy": "H 100%", "motion": "bends BH₄ groups"}, {"frequency_cm-1": 1262, "symmetry": "B2g", "relative_intensity": null, "raman_active": true, "kinetic_energy": "H 100%", "motion": "bends BH₄ groups"}, {"frequency_cm-1": 1265, "symmetry": "A1g", "relative_intensity": null, "raman_active": true, "kinetic_energy": "H 100%", "motion": "bends BH₄ groups"}, {"frequency_cm-1": 1265, "symmetry": "B2u", "relative_intensity": null, "raman_active": false, "kinetic_energy": "H 100%", "motion": "bends BH₄ groups"}, {"frequency_cm-1": 2350, "symmetry": "A1g", "relative_intensity": null, "raman_active": true, "kinetic_energy": "H 100%", "motion": "stretches B–H symmetrically"}, {"frequency_cm-1": 2351, "symmetry": "B2u", "relative_intensity": null, "raman_active": false, "kinetic_energy": "H 100%", "motion": "stretches B–H symmetrically"}, {"frequency_cm-1": 2361, "symmetry": "Eu (⊥ c)", "relative_intensity": 100, "raman_active": false, "kinetic_energy": "H 90%", "motion": "stretches B–H antisymmetrically"}, {"frequency_cm-1": 2377, "symmetry": "Eg", "relative_intensity": null, "raman_active": true, "kinetic_energy": "H 90%", "motion": "stretches B–H antisymmetrically"}, {"frequency_cm-1": 2378, "symmetry": "A2u (∥ c)", "relative_intensity": 46, "raman_active": false, "kinetic_energy": "H 90%", "motion": "stretches B–H antisymmetrically"}, {"frequency_cm-1": 2403, "symmetry": "B1g", "relative_intensity": null, "raman_active": true, "kinetic_energy": "H 91%", "motion": "stretches B–H antisymmetrically"}]}, "ground_state": {"method": "r²SCAN", "program": "dft", "energy_above_hull_meV_per_atom": 0, "magnetic_order": "none"}, "notes_on_the_results": {"notes": ["The Born charges, as means over directions and each element's atoms, are 1.12 for K, 0.27 for B and −0.35 for H."]}, "run_times": {"this_property": ["r²SCAN DFPT Γ-point phonons, permittivity and Born charges with their ground state (12 atoms, 64 k-points, further k-points of its own for the field's response): 12 s on 16 vCPUs (AMD EPYC)."]}}